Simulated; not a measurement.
{"formula": "ZnAlBS4", "space_group": "I-4", "property": "Seebeck coefficient against doping and temperature", "of": {"carriers": "electrons"}, "method": {"name": "Boltzmann equation at a constant relaxation time, on r²SCAN's bands with spin–orbit coupling", "program": "The DFT code and BoltzTraP2 26.3.1", "known_error": "In our only tests with gaps over 1 eV in r²SCAN, on three oxides and TiCoSb, whose gaps reach 2.2 eV, it fell short of all 14 measured coefficients, typically by a third."}, "notes": ["BoltzTraP2 interpolated the bands from 329 k-points that symmetry leaves distinct, and misses further points near the edges by about 1 meV.", "Each mass is that of one parabolic band with as many electrons and the same conductivity or Seebeck coefficient.", "The values without an axis are for grains of all orientations side by side.", "While one sign of carrier conducts, the coefficient depends on how the relaxation time changes with energy, and not on its length. The second set of values has scattering in proportion to the density of states, which in doped crystals missed measurements by more, nearly always falling short, and sometimes had the wrong sign.", "Doping only moves the Fermi level in the static crystal's bands, which is crude at 10²¹ per cm³. Phonon drag and polarons are left out, and whether the crystal can be so doped or so heated isn't calculated.", "The remaining notes are on the crystal's structure and ground state.", "The gap in r²SCAN is typically 20 to 30% too narrow, by our tests."], "values": {"net_doping_per_cm3": [1e+18, 1e+19, 1e+20, 1e+21], "seebeck_coefficient_microvolt_per_K": {"300 K": [-416, -228, -115, -45], "600 K": [-567, -374, -210, -87], "900 K": [-657, -460, -275, -122]}, "seebeck_coefficient_with_scattering_by_density_of_states_microvolt_per_K": {"300 K": [-355, -168, -11, -31], "600 K": [-454, -258, -87, -48], "900 K": [-529, -333, -152, -60]}, "seebeck_coefficient_by_axis_microvolt_per_K": {"a": {"300 K": [-412, -223, -106, -48], "600 K": [-558, -364, -203, -93], "900 K": [-654, -458, -275, -134]}, "c": {"300 K": [-426, -238, -129, -41], "600 K": [-583, -389, -221, -78], "900 K": [-660, -463, -275, -104]}}, "conductivity_over_relaxation_time_1e18_per_ohm_m_s": {"300 K": [0.054, 0.54, 4.8, 34], "600 K": [0.046, 0.46, 4.2, 34], "900 K": [0.04, 0.4, 3.8, 33]}, "conductivity_over_relaxation_time_by_axis_1e18_per_ohm_m_s": {"a": {"300 K": [0.054, 0.53, 4.4, 29], "600 K": [0.043, 0.42, 3.8, 29], "900 K": [0.036, 0.36, 3.4, 30]}, "c": {"300 K": [0.055, 0.55, 5.5, 45], "600 K": [0.053, 0.53, 5.1, 43], "900 K": [0.048, 0.48, 4.7, 40]}}, "fermi_level_above_the_conduction_band_bottom_eV": {"300 K": [-0.06, 0.01, 0.12, 0.31], "600 K": [-0.19, -0.06, 0.08, 0.3], "900 K": [-0.35, -0.17, 0.02, 0.28]}, "conductivity_mass_in_electron_masses": {"300 K": [0.52, 0.52, 0.59, 0.82], "600 K": [0.61, 0.61, 0.67, 0.83], "900 K": [0.7, 0.71, 0.73, 0.85]}, "seebeck_mass_in_electron_masses": {"300 K": [0.55, 0.57, 0.92, 1.5], "600 K": [0.89, 0.91, 1.1, 1.5], "900 K": [1.2, 1.2, 1.3, 1.5]}, "highest_power_factor_over_relaxation_time_1e10_W_per_m_K2_s": {"300 K": 9.8, "600 K": 27, "900 K": 49}, "doping_at_that_power_factor_per_cm3": {"300 K": 3e+20, "600 K": 5e+20, "900 K": 9e+20}, "seebeck_coefficient_at_that_power_factor_microvolt_per_K": {"300 K": -88, "600 K": -121, "900 K": -131}, "with_a_coefficient_of_at_least_100_microvolt_per_K": {"highest_power_factor_over_relaxation_time_1e10_W_per_m_K2_s": {"300 K": 9.2}, "doping_at_that_power_factor_per_cm3": {"300 K": 2e+20}, "seebeck_coefficient_at_that_power_factor_microvolt_per_K": {"300 K": -100}}, "gap_of_these_bands_eV": 3.44}, "structure": {"cell": {"a": 5.352, "c": 9.155}, "sites": [["Zn", "2a", 0, 0, 0], ["Al", "2b", 0, 0, 0.5], ["B", "2c", 0, 0.5, 0.25], ["S", "8g", 0.213, 0.2765, 0.36]], "relaxed_in": "r²SCAN", "starting_structure": "a calculated one, made by putting other elements into a structure from the Materials Project or the Crystallography Open Database and relaxing it with the learned potential PET-OMat"}, "ground_state": {"method": "r²SCAN", "program": "dft", "energy_above_hull_meV_per_atom": 28, "magnetic_order": "none"}, "notes_on_the_results": {"notes": ["The bands have a gap of 3.44 eV, against a gap of 3.45 eV without spin–orbit coupling.", "Within 0.3 eV of their bottom, the conduction bands have minima at Γ (one valley), at a point near k = (0.01, 0.15, 1) (4 valleys, in one spin–orbit branch, 0.15 eV higher), at a point near k = (0.01, 0.15, 1) (one valley, in one spin–orbit branch, 0.16 eV higher) and at Γ (one valley, 0.30 eV higher). Here k is in the reciprocal axes of the conventional cell. Valleys with a barrier of under 15 meV between them count as one. Where the coupling parts the spins, a valley that is named for a point may lie beside it.", "The highest power factor is sought among the dopings of 10¹⁷ to 10²¹ per cm³ that give the coefficient the carriers' own sign, and leave the Fermi level within 0.5 eV of the gap. At 300 K its coefficient is under 100 μV/K in size, so the carriers' own conduction of heat would leave a poor thermoelectric."]}, "run_times": {"this_property": ["r²SCAN+SOC single point with band energies, 3 runs (7 atoms, 75 k-points): from 8 s (bands at 48 k-points) to 28 s (bands at 261 k-points) on 16 vCPUs (Intel Xeon), summing to 48 s.", "BoltzTraP2, band interpolation and Boltzmann transport (7 atoms, 16 bands, 329 irreducible k-points): 9 s on 4 vCPUs (Intel Xeon).", "BoltzTraP2, band interpolation and search for valleys (7 atoms, 16 bands, 329 irreducible k-points): 4 s on 4 vCPUs (Intel Xeon).", "Together these used 14 vCPU-minutes."]}}